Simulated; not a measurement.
{"property": "binding energies and charge levels of a defect pair", "host": "α-Al₂O₃", "formula": "Al2O3", "space_group": "R-3c", "defect": "Mg on a site of Al next to Y on a site of Al", "symbol": "Mg_Al–Y_Al", "method": "The defects' values and the gaps are calculated by DFT, and not measured. The main ones are the hybrid HSE06's, with PBE0's and r²SCAN's beside them where those were obtained. The program is the DFT code, a plane-wave PAW code, at 420 eV, with one mean-value k-point in each supercell. In every functional the cell is held at r²SCAN's lattice, and the host's sites and the distances between them are r²SCAN's. At each charge r²SCAN relaxed many starts in the small cell (sites, bonds made or broken, spins and random moves), and the best of those in the main cell. HSE06 then relaxed the best few at the charges that might be stable, with further starts where a carrier might settle on one atom. PBE0, whose gap is wider, relaxed HSE06's lowest states again. Charged cells have Kumagai and Oba's correction (Phys. Rev. B 89, 195205), by our own code, with the static permittivity. Band edges are the perfect crystal's in the same functional, a hybrid's from a coarse mesh plus r²SCAN's change to a fine one, and they aren't shifted to the measured gap. As a check of the size, r²SCAN's lowest structures were relaxed again in the large cell. There is no spin–orbit coupling, dispersion term or vibrational energy. Each run's spin is collinear and fixed. Open shells with no net spin were tried only on dangling bonds in a covalent crystal, or where some moments had turned over by themselves. Holes on separate anions were mostly tried only with parallel spins, so their net spin is undecided.", "known_error": "Against 60 measured levels of pairs, most of them in Si and none a deep one in an oxide, this method's HSE06 missed by 0.09 eV on average and by at most 0.42, so close levels or spins may be in the wrong order, and 14 of the 60 came out metastable or at or beyond a band's edge. Against 18 measured binding energies HSE06 missed by 0.21 eV on average and by at most 0.74, nearly always binding too strongly. Other functionals' values weren't checked against measurements. Levels in wide-gap oxides and nitrides are probably less sure, since they move with the share of exact exchange. The large cell moved about 95% of r²SCAN's levels and bindings by 0.09 eV or less, though it tends to move a layered host's further. Searching 61 defects again, with three times the random moves, found a lower state in HSE06 for 5 of them, by 0.2 to 0.5 eV, and at 7 of 183 stable charges.", "definitions": "The two parts are nearest neighbours of their kinds of site, and an interstitial lies beside its partner or on an atom beside it. A binding energy is the separate parts' energy less the pair's, so it's positive where they attract. At a fixed charge the parts share it in the cheapest way that their counted states allow, which may leave a hole (h⁺) or an electron (e⁻) to the crystal. At a given Fermi level each has its own stable charge, and electrons come and go at that level. A neutral defect is the lowest of its neutral state and its charged ones with their carriers given to the crystal, at the band's edge or self-trapped. Each charge has the lowest sites, shape and spin that were found for it, so a level may join states on unlike sites. Levels are thermodynamic. Stable charges, structures and unlabelled values are HSE06's. A level at or just beyond an edge is of a localised state, and may lie inside the real gap, above all where HSE06's is too narrow. Another functional's values are for the same charges, from its own valence band, and may lie outside its own gap. They're left out where no such state was obtained in it, or its lowest isn't counted. A state isn't counted if a carrier has over 30% of its weight spread on the far half of the atoms, so shallow, hydrogen-like levels are missing, and such a donor or acceptor shows as charged across the gap. Nor is one in which the host breaks down at an extreme charge, by joining its anions with more holes than the parts bring or by further atoms leaving their sites, though most that have a milder charge's shape do count, as do most pairs with v_O at +2. Such states weren't searched in full. A state's energy is its cell's less the perfect cell's, with its electrons exchanged at the valence band's top and no reservoir for its atoms. Its nearest atoms are in Å from its middle. An atom's moment is the spin in its share of the cell, which can be a neighbour's dangling bond's. A small v is a vacancy.", "notes_with_values_in_HSE06_unless_they_name_another_method": [], "band_gap_eV": {"HSE06": 8.11, "PBE0": 8.86, "r2SCAN": 7.14}, "binding_energies": {"at_fixed_charge": [{"reaction": "Mg_Al(+1) + Y_Al(+1) → Mg_Al–Y_Al(+2)", "binding_eV": {"HSE06": 0.22, "PBE0": 0.23}}, {"reaction": "Mg_Al(0) + Y_Al(+1) → Mg_Al–Y_Al(+1)", "binding_eV": {"HSE06": 0.41, "PBE0": 0.41, "r2SCAN": 0.29, "r2SCAN_in_the_large_cell": 0.34}}, {"reaction": "Mg_Al(0) + Y_Al(0) → Mg_Al–Y_Al(0)", "binding_eV": {"HSE06": 0.42, "PBE0": 0.42, "r2SCAN": 0.33, "r2SCAN_in_the_large_cell": 0.35}}, {"reaction": "Mg_Al(-1) + Y_Al(0) → Mg_Al–Y_Al(-1)", "binding_eV": {"HSE06": 0.02, "PBE0": 0.02, "r2SCAN": 0.01, "r2SCAN_in_the_large_cell": 0.02}}], "by_fermi_level_in_HSE06": [{"fermi_level": "the valence band's top", "reaction": "Mg_Al(+1) + Y_Al(+1) → Mg_Al–Y_Al(+2)", "binding_eV": {"HSE06": 0.22}}, {"fermi_level": "mid-gap", "reaction": "Mg_Al(-1) + Y_Al(0) → Mg_Al–Y_Al(-1)", "binding_eV": {"HSE06": 0.02}}, {"fermi_level": "the conduction band's bottom", "reaction": "Mg_Al(-1) + Y_Al(0) → Mg_Al–Y_Al(-1)", "binding_eV": {"HSE06": 0.02}}], "between_neutral_defects_in_HSE06": {"binding_eV": {"HSE06": 0.42}, "with_their_carriers_in_the_crystal": []}, "further_apart_in_r2SCAN": {"charge": -1, "about": "Some pairings beyond nearest neighbours, on the nearest pair's kinds of site, each relaxed once at its spin, with no search. A negative energy means that it's bound more strongly.", "pairings": [{"sites_apart_Å": 3.85, "energy_above_the_nearest_pair_eV": {"r2SCAN": -0.1}}]}}, "stable_charges_in_HSE06": [2, 1, 0, -1], "charge_transition_levels": [{"transition": "(+2/+1)", "above_valence_band_eV": {"HSE06": 0.1, "PBE0": 0.48, "r2SCAN": -0.39}, "below_conduction_band_in_HSE06_eV": 8.01}, {"transition": "(+1/0)", "above_valence_band_eV": {"HSE06": 0.4, "PBE0": 0.78, "r2SCAN": -0.1, "r2SCAN_in_the_large_cell": -0.07}, "below_conduction_band_in_HSE06_eV": 7.7}, {"transition": "(0/-1)", "above_valence_band_eV": {"HSE06": 1.09, "PBE0": 1.47, "r2SCAN": 0.53, "r2SCAN_in_the_large_cell": 0.53}, "below_conduction_band_in_HSE06_eV": 7.02}], "parts_alone": {"Mg_Al": {"stable_charges_in_HSE06": [1, 0, -1], "charge_transition_levels": [{"transition": "(+1/0)", "above_valence_band_eV": {"HSE06": 0.28, "PBE0": 0.66}, "below_conduction_band_in_HSE06_eV": 7.82}, {"transition": "(0/-1)", "above_valence_band_eV": {"HSE06": 0.69, "PBE0": 1.06, "r2SCAN": 0.21, "r2SCAN_in_the_large_cell": 0.2}, "below_conduction_band_in_HSE06_eV": 7.42}]}, "Y_Al": {"stable_charges_in_HSE06": [1, 0], "charge_transition_levels": [{"transition": "(+1/0)", "above_valence_band_eV": {"HSE06": 0.41, "PBE0": 0.79, "r2SCAN": -0.07, "r2SCAN_in_the_large_cell": -0.07}, "below_conduction_band_in_HSE06_eV": 7.7}], "levels_at_or_just_beyond_an_edge_in_HSE06": [{"transition": "(0/-1)", "above_valence_band_eV": {"HSE06": 8.36, "PBE0": 8.76, "r2SCAN": 7.53, "r2SCAN_in_the_large_cell": 7.52}, "below_conduction_band_in_HSE06_eV": -0.26, "below_conduction_band_in_PBE0_eV": 0.1}]}}, "states": [{"method": "HSE06", "charge": 2, "stable_for_fermi_levels_eV": [0.0, 0.1], "net_spin_μB": 3, "structure": "One Mg lies 0.36 Å from a 6-fold site of Al, with 5 O at 1.88 to 2.41 Å. One Y lies 0.38 Å from a 6-fold site of Al, with 8 O at 2.07 to 3.00 Å. Those two atoms are 3.41 Å apart. Its largest moments, in μB, are 0.72 on O, 0.67 on O, 0.62 on O, 0.30 on O and 0.11 on O.", "energy_eV": {"HSE06": -4694.897}, "of_which_Kumagai_Oba_correction_eV": 0.927, "nearest_atoms": ["Mg 1.12 -0.70 1.08", "Y -1.12 0.70 -1.08", "O 0.16 -2.21 1.65", "O 2.94 -0.77 1.55", "O 0.34 1.00 1.47", "O 0.04 -1.01 -0.58", "O -3.12 0.61 -0.57", "O -0.36 2.62 -0.55", "O 0.33 0.67 -2.82", "O -1.96 -0.59 -2.79", "O -1.92 2.03 -2.80", "O 1.98 -1.98 -0.78", "O 1.92 0.81 -0.78", "O -0.44 4.94 -0.81"], "next_state_found": {"method": "HSE06", "higher_by_eV": {"HSE06": 0.07}, "net_spin_μB": 3, "structure": "One Y lies 0.36 Å from a 6-fold site of Al, with 8 O at 2.10 to 3.03 Å. One Mg lies on a 6-fold site of Al, with 6 O at 1.91 to 2.35 Å. Those two atoms are 3.36 Å apart. Its largest moments, in μB, are 0.68 on O, 0.67 on O, 0.67 on O, 0.18 on O, 0.12 on O and 0.11 on O."}}, {"method": "HSE06", "charge": 1, "stable_for_fermi_levels_eV": [0.1, 0.4], "net_spin_μB": 2, "structure": "One Mg lies 0.37 Å from a 6-fold site of Al, with 5 O at 1.88 to 2.41 Å. One Y lies 0.37 Å from a 6-fold site of Al, with 8 O at 2.06 to 3.04 Å. Those two atoms are 3.42 Å apart. Its largest moments, in μB, are 0.73 on O, 0.60 on O and 0.32 on O.", "energy_eV": {"HSE06": -4694.801}, "of_which_Kumagai_Oba_correction_eV": 0.322, "nearest_atoms": ["Mg 1.14 -0.67 1.09", "Y -1.14 0.67 -1.09", "O 0.17 -2.17 1.66", "O 2.96 -0.73 1.56", "O 0.38 1.02 1.52", "O 0.07 -0.99 -0.57", "O -3.14 0.65 -0.58", "O -0.34 2.50 -0.56", "O -1.97 -0.56 -2.81", "O 0.35 0.69 -2.82", "O -1.91 2.06 -2.79", "O 2.00 -1.95 -0.77", "O 1.95 0.81 -0.77"], "next_state_found": {"method": "HSE06", "higher_by_eV": {"HSE06": 0.03}, "net_spin_μB": 2, "structure": "One Mg lies on a 6-fold site of Al, with 6 O at 1.90 to 2.31 Å. One Y lies 0.37 Å from a 6-fold site of Al, with 8 O at 2.07 to 3.01 Å. Those two atoms are 3.33 Å apart. Its largest moments, in μB, are 0.66 on O, 0.62 on O, 0.26 on O and 0.14 on O."}}, {"method": "HSE06", "charge": 0, "stable_for_fermi_levels_eV": [0.4, 1.09], "net_spin_μB": 1, "structure": "One Mg lies on a 6-fold site of Al, with 6 O at 1.90 to 2.30 Å. One Y lies 0.36 Å from a 6-fold site of Al, with 8 O at 2.07 to 3.05 Å. Those two atoms are 3.34 Å apart. Its largest moments, in μB, are 0.60 on O and 0.29 on O.", "energy_eV": {"HSE06": -4694.398}, "of_which_Kumagai_Oba_correction_eV": 0, "nearest_atoms": ["Mg 1.17 -0.64 1.00", "Y -1.17 0.64 -1.00", "O 2.93 -0.80 1.69", "O 0.33 0.97 1.63", "O 0.16 -2.15 1.74", "O -0.04 -1.07 -0.52", "O -0.37 2.47 -0.47", "O -3.17 0.62 -0.48", "O 1.86 0.64 -0.57", "O 0.29 0.66 -2.75", "O -2.02 -0.59 -2.73", "O 1.96 -2.02 -0.66", "O -1.95 2.03 -2.70"], "next_state_found": {"method": "HSE06", "higher_by_eV": {"HSE06": 0.15}, "net_spin_μB": 1, "structure": "One Mg lies on a 6-fold site of Al, with 6 O at 1.88 to 2.16 Å. One Y lies on a 6-fold site of Al, with 6 O at 2.07 to 2.31 Å. Those two atoms are 2.89 Å apart. Its largest moments, in μB, are 0.52 on O and 0.37 on O."}}, {"method": "HSE06", "charge": -1, "stable_for_fermi_levels_eV": [1.09, 8.11], "net_spin_μB": 0, "structure": "One Mg lies on a 6-fold site of Al, with 6 O at 1.92 to 2.11 Å. One Y lies on a 6-fold site of Al, with 6 O at 2.04 to 2.30 Å. Those two atoms are 2.89 Å apart.", "energy_eV": {"HSE06": -4693.31}, "of_which_Kumagai_Oba_correction_eV": 0.026, "nearest_atoms": ["Mg 1.19 0.70 0.42", "Y -1.19 -0.70 -0.42", "O 2.93 0.52 1.21", "O 0.36 2.27 1.20", "O 0.22 -0.77 1.29", "O -0.20 0.95 -1.10", "O -0.36 -2.49 -1.04", "O -3.18 -0.60 -1.04", "O 1.87 -0.64 -1.05", "O 1.96 2.00 -1.05", "O -2.05 0.59 1.24", "O -1.99 -2.09 1.24"], "next_state_found": {"method": "HSE06", "higher_by_eV": {"HSE06": 0.02}, "net_spin_μB": 0, "structure": "One Mg lies on a 6-fold site of Al, with 6 O at 1.93 to 2.14 Å. One Y lies 0.32 Å from a 6-fold site of Al, with 6 O at 2.03 to 2.30 Å. Those two atoms are 3.37 Å apart."}}, {"method": "HSE06", "charge": -2, "stable_for_fermi_levels_eV": null, "net_spin_μB": 1, "structure": "One Y lies 0.32 Å from a 6-fold site of Al, with 6 O at 2.06 to 2.35 Å. One Mg lies on a 6-fold site of Al, with 6 O at 1.92 to 2.13 Å. Those two atoms are 2.90 Å apart. Its largest moments, in μB, are 0.30 on Y and 0.21 on Al.", "energy_eV": {"HSE06": -4684.579}, "of_which_Kumagai_Oba_correction_eV": 0.354}, {"method": "HSE06", "charge": -3, "stable_for_fermi_levels_eV": null, "net_spin_μB": 0, "structure": "One Y lies on a 6-fold site of Al, with 6 O at 2.10 to 2.31 Å. One Mg lies on a 6-fold site of Al, with 6 O at 1.92 to 2.14 Å. Those two atoms are 2.89 Å apart. Of the host's other atoms, these have drawn apart: Al–O from 1.97 to 2.76 Å, Al–O from 1.97 to 2.74 Å and Al–O from 1.97 to 2.71 Å.", "energy_eV": {"HSE06": -4676.23}, "of_which_Kumagai_Oba_correction_eV": 0.948}], "search": {"charges_tried": [-3, -2, -1, 0, 1, 2], "r2SCAN_relaxations_in_the_small_cell": 323, "r2SCAN_relaxations_in_the_main_cell": 40, "HSE06_relaxations": 26}, "host_crystal": {"lattice": "relaxed in r²SCAN", "primitive_cell_Å": ["-4.7587 0.0000 0.0000", "2.3794 -4.1212 0.0000", "-2.3794 1.3737 4.3315"], "atoms_Å": ["Al -4.7587 0.0000 1.9243", "Al 0.0000 -2.7474 2.4072", "Al -2.3794 -1.3737 0.2415", "Al -2.3794 -1.3737 4.0901", "O -3.3008 0.0000 3.2487", "O -1.4579 -2.7474 1.0829", "O -3.1083 -2.8586 3.2487", "O -1.6504 0.1112 1.0829", "O -0.7289 -1.2626 3.2487", "O -4.0298 -1.4849 1.0829"], "static_permittivity_in_r2SCAN_xx_yy_zz": [9.3, 9.3, 11.3], "supercells": {"small": {"atoms": 80, "nearest_image_Å": 9.5}, "main": {"atoms": 190, "nearest_image_Å": 12.7, "matrix": [[-2, -3, -1], [0, 2, -1], [3, 0, -1]], "k_point": [0.23, -0.23, -0.25]}, "large": {"atoms": 380, "nearest_image_Å": 16.1}}}, "run_times": ["search of many r²SCAN relaxations, four at a time, in the small cell, 8 runs (80 atoms): 444 to 890 s each on 16 vCPUs (AMD EPYC).", "r²SCAN relaxation, in the main cell, 42 runs: 32 to 270 s each on 8 vCPUs (AMD EPYC, Intel Xeon).", "HSE06 band edges, in the primitive cell (10 atoms): 9 s on 32 vCPUs (AMD EPYC).", "r²SCAN band edges, in the primitive cell, 2 runs (10 atoms): 8 to 29 s each on 32 vCPUs (AMD EPYC).", "HSE06 relaxation, in the main cell, 27 runs: 5 to 25 s each on one H100.", "r²SCAN relaxation, in the large cell: 32 s on 32 vCPUs (AMD EPYC).", "r²SCAN relaxation, in the large cell, 4 runs: 6 to 10 s each on one H100.", "PBE0 relaxation, in the main cell, 5 runs: 5 to 11 s each on one H100.", "PBE0 band edges, in the primitive cell (10 atoms): 10 s on 32 vCPUs (AMD EPYC)."]}